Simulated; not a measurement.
{"step": "SiHCl2* → SiHCl* + Cl*", "face": "Mo₅Si₃(110)", "about": "Part of a network of reactions for the thermal atomic layer deposition of Mo5Si3 on itself. The slab was cut from the crystal at rev-vdW-DF2's lattice (a = 9.661, c = 4.905 Å), and is 6.8 Å thick, with its lowest 39% of atoms held and Si outermost. In rev-vdW-DF2 it had the lowest surface energy of 18 endings of 3 low-index faces that aren't polar, each in its smallest cell, at chemical potentials midway between those of the film's equilibria with its two neighbouring solids. In rev-vdW-DF2's tests of this slab with Cl, CO and an adatom, a finer k-mesh than the energies' moved an energy of adsorption by up to 0.01 eV (0.7%), a wider cell (where the site was the same) by 0.010 eV (0.5%), and more held layers by 0.11 eV (5.8%), where the percentages are of those energies' mean size.", "method": "Plane-wave PAW DFT in our DFT code. rev-vdW-DF2 made the structures and vibrations, from starts that learned potentials proposed, and r²SCAN+rVV10, optB88-vdW and RPBE are single points on those structures. optB88-vdW is close kin to rev-vdW-DF2, so their agreement shows little, and RPBE has no dispersion, so it binds large fragments too weakly. A star marks what is adsorbed. Each fragment is alone in its cell on a clean face, where a film that grows is crowded and rough. Energies are electronic, with no zero-point energy unless they say so. The slab is Mo30Si24, with its lowest 21 atoms held, in a cell of 1.01 nm² by 22.5 Å, with a dipole correction. Its k-mesh is 2×2 shifted for structures and 3×3 for energies, which are extrapolated from a Gaussian smearing of 0.2 eV. Each energy had a search for lower electronic states. rev-vdW-DF2's also tested for a magnet, and the other methods have spin only where it found one. Wavenumbers are with the slab held still, so by the reduced mass the stretch of a bond to one of its atoms is too low, by up to about half where that atom is much the lighter. Reactants and products are each at their lowest found, and apart, from runs that aren't among those timed here. Atoms count as bonded within 1.22 times the sum of their covalent radii plus 0.1 Å, and hollows of different stacking aren't told apart.", "search": "The learned potential PET-MAD began 18 scans and 40 guesses with the bonds half made, and refined the lowest, which it also tried at 24 other places. Another learned potential climbed from 32 copies of the lowest tops. DFT tried 3 of the lowest paths, and a lower one may exist. Moves between sites and conformers are taken to be faster than the step. One calculator jumped between all these structures, which is the likely cause of any warning on its trajectory's energy.", "known_errors": ["Against 15 barriers of small molecules on Ru, Rh, Ir and NiAl, derived from measurements (three are those of functionals that match molecular beams, one of them RPBE), the mean absolute error was 0.41 eV (46% of the mean size) in rev-vdW-DF2, 0.50 (55%) in r²SCAN+rVV10, 0.35 (39%) in optB88-vdW and 0.16 (18%) in RPBE. On average rev-vdW-DF2 put the 7 from the gas 0.56 eV (77%) too low, the 5 splittings on the surface 0.29 eV (31%) too low and the 3 recombinations 0.28 eV (22%) too high. In rev-vdW-DF2, 29 differences between them of over 0.2 eV (0.87 on average) were 58% off, and 86% had the right sign. So rev-vdW-DF2 missed our pass mark (0.2 eV and 25%, with differences under 50% off and 85% right in sign). RPBE met it. Trends between faces are barely tested. No measured case had a halogen, a precursor or a large ligand, or was on Mo or a silicide.", "A random 162 steps were searched again on PET-MAD alone, about three times as hard and from another seed. In rev-vdW-DF2 its top was over 0.1 eV lower (about 14% of a typical barrier) in 24, and that much higher in 11. Only 10 of the lower ones were converged saddles that lead to the products, and those were at most 0.5 eV lower.", "As a test of the program alone, VASP made r²SCAN+rVV10 single points on the same structures for 1099 steps of smaller fragments without spin. Its barriers differed from our DFT code's by a mean 0.004 eV (0.6% of their mean size), and by at most 0.03."], "outcome": "The top is a saddle that was converged on DFT's forces, with a negative curvature along its mode. DFT relaxations from its two sides gave the structures before and after it. Those could stop at 0.05 eV/Å, so either may be a shelf and no true minimum.", "top_above_the_reactants_eV": {"rev-vdW-DF2": 0.85, "r²SCAN+rVV10": 0.96, "optB88-vdW": 0.84, "RPBE": 0.82, "range": "0.14 eV, 16% of their mean size (0.12 eV without RPBE)"}, "reaction_energy_eV": {"rev-vdW-DF2": -0.21, "r²SCAN+rVV10": -0.18, "optB88-vdW": -0.24, "RPBE": -0.08, "range": "0.16 eV, 90% of their mean size (0.06 eV without RPBE)", "signs": "agree"}, "rates": {"about": "By transition-state theory, at kT/h over the highest in free energy of the top and the two sides, with no tunnelling, diffusion or count of equivalent paths. Where two fragments meet, a constant is per site, and is to be multiplied by both coverages. The adsorbate's atoms vibrate harmonically on a rigid slab, with imaginary modes and those under 50 cm⁻¹ raised to that, which understates the entropy of what is loosely bound.", "°C": [200, 300, 400], "forward": {"rev-vdW-DF2_zero_point_change_to_the_top_eV": -0.02, "rev-vdW-DF2_prefactor_over_the_top_at_300_°C_per_s": "5.5e+12", "log10_rate_constant_per_s": {"rev-vdW-DF2": [3.8, 5.4, 6.5], "r²SCAN+rVV10": [2.7, 4.5, 5.7], "optB88-vdW": [3.9, 5.5, 6.6], "RPBE": [4.1, 5.6, 6.7], "range": [1.4, 1.1, 1.0], "range_without_RPBE": [1.2, 1.0, 0.9]}}, "backward": {"rev-vdW-DF2_zero_point_change_to_the_top_eV": 0.0, "rev-vdW-DF2_prefactor_over_the_top_at_300_°C_per_s": "4.6e+12", "log10_rate_constant_per_s": {"rev-vdW-DF2": [1.2, 3.2, 4.7], "r²SCAN+rVV10": [0.5, 2.6, 4.1], "optB88-vdW": [1.1, 3.2, 4.6], "RPBE": [3.0, 4.7, 5.9], "range": [2.5, 2.1, 1.8], "range_without_RPBE": [0.7, 0.6, 0.6]}}}, "in_rev-vdW-DF2": {"apart": {"SiHCl2*": "Si to 2 Mo; H to 1 Mo", "Cl*": "Cl to 2 Mo", "SiHCl*": "Si to 2 Mo"}, "along_the_path": {"before": {"eV_against_the_top_on_the_structures_mesh": -0.86, "parting_Si2–Cl4_Å": 2.09, "bonded": "Si to 2 Mo; H to 1 Mo"}, "top": {"eV_against_the_top_on_the_structures_mesh": 0.0, "parting_Si2–Cl4_Å": 2.31, "bonded": "Si to 1 Mo; Cl to 1 Si"}, "after": {"eV_against_the_top_on_the_structures_mesh": -0.48, "parting_Si2–Cl4_Å": 3.94, "bonded": "Si to 2 Mo; Cl to 1 Si"}}, "at_the_top": {"bonds_to_the_slab_Å": {"Si2–Mo(s)": [2.49], "Cl4–Si(s)": [2.48]}, "own_bonds_Å": {"Cl1–Si2": 2.09, "Si2–H3": 1.5, "Si2–Cl4": 2.31}, "bader_charge_e": -0.4, "bader_charges_e": {"Cl1": -0.75, "Si2": 1.65, "H3": -0.63, "Cl4": -0.67}, "work_function_eV": {"clean": 4.92, "with_it": 5.2}, "d_band_centre_of_the_bonded_atoms_when_clean_eV": -0.32, "largest_move_of_a_slab_atom_Å": 0.13, "wavenumbers_cm-1": "14i 36 52 93 113 170 271 298 488 703 760 2115", "structure_Å": "Cl1 0.00 0.00 2.74; Si2 1.37 -1.04 1.54; H3 1.46 -2.37 2.22; Cl4 3.36 -0.29 2.42; Mo(s) 1.50 -0.53 -0.89; Si(s) 3.82 0.13 0.02"}}, "run_times": ["a search for a fragment's poses with the learned potential PET-MAD (58 atoms): 295 s on 16 vCPUs (AMD EPYC).", "a search for a step's saddles with the learned potential PET-MAD (58 atoms): 316 s on 16 vCPUs (AMD EPYC).", "rev-vdW-DF2 search for a saddle and its ends in our DFT code, with the learned potential PET-MAD choosing the steps, 2 runs (58 atoms): 463 to 646 s each on 16 vCPUs (Intel Xeon).", "rev-vdW-DF2 relaxation of a slab in our DFT code (54 atoms): 20 s on 16 vCPUs (AMD EPYC).", "rev-vdW-DF2 single point on a slab in our DFT code, with a search for lower electronic states, 3 runs (54 to 58 atoms): 14 to 283 s each on 16 vCPUs (AMD EPYC, Intel Xeon).", "r²SCAN+rVV10 single point on a slab in our DFT code, with a search for lower electronic states, 2 runs (54 to 58 atoms): 98 to 105 s each on 16 vCPUs (AMD EPYC, Intel Xeon).", "optB88-vdW single point on a slab in our DFT code, with a search for lower electronic states, 2 runs (54 to 58 atoms): 19 to 30 s each on 16 vCPUs (AMD EPYC).", "RPBE single point on a slab in our DFT code, with a search for lower electronic states, 2 runs (54 to 58 atoms): 16 to 21 s each on 16 vCPUs (AMD EPYC).", "searches for saddles and their ends with a learned potential, and not DFT (58 atoms): 19 s on one shared H100.", "rev-vdW-DF2 force constants of an adsorbate by finite differences in our DFT code (58 atoms): 215 s on 16 vCPUs (AMD EPYC)."]}